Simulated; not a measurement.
{"formula": "MgGeF6·6H2O", "space_group": "P2_1/c", "property": "band gap", "method": {"name": "HSE06, without phonons or spin–orbit coupling, but for the values that name the coupling", "program": "dft", "known_error": "In our tests on crystals of molecules or rare-gas atoms, HSE06's gap was 2 to 4.6 eV narrower than our G₀W₀'s and 3.8 narrower than one measured band gap, though 0.3 above one edge of absorption."}, "structure": {"cell": {"a": 6.423, "b": 9.378, "c": 8.455, "beta": 98.89}, "sites": [["Mg", "2a", 0, 0, 0], ["Ge", "2d", 0.5, 0, 0.5], ["O", "4e", 0.0565, 0.0483, 0.7756], ["O", "4e", 0.164, 0.1769, 0.0908], ["O", "4e", 0.2765, 0.6158, 0.5329], ["H", "4e", 0.0442, 0.5738, 0.8178], ["H", "4e", 0.2699, 0.7183, 0.5158], ["H", "4e", 0.1929, 0.0386, 0.7411], ["H", "4e", 0.2364, 0.1797, 0.2003], ["H", "4e", 0.2449, 0.235, 0.0271], ["H", "4e", 0.3839, 0.5996, 0.6252], ["F", "4e", 0.2539, 0.5958, 0.9765], ["F", "4e", 0.3682, 0.1539, 0.4027], ["F", "4e", 0.4489, 0.066, 0.6905]], "relaxed_in": "r²SCAN+rVV10", "starting_structure": "a measured one from the Crystallography Open Database"}, "values": {"band_gap_eV": 7.22, "gap_type": "direct", "valence_top_at": "Γ", "conduction_bottom_at": "Γ", "least_direct_gap_eV": 7.22, "band_gap_with_spin_orbit_eV": 7.22}, "ground_state": {"method": "r²SCAN+rVV10", "program": "dft", "energy_above_hull_meV_per_atom": 6, "band_gap_eV": 5.8, "magnetic_order": "none"}, "notes_on_the_results": {"notes": ["Spin–orbit coupling doesn't change the gap in r²SCAN on this structure, and so is taken not to change HSE06's."]}, "run_times": {"this_property": ["HSE06 single point with band energies (52 atoms, 12 k-points, bands at 6 k-points): 36 s on 16 vCPUs (Intel Xeon).", "r²SCAN single point, 2 runs (52 atoms): 22 s (24 k-points) and 25 s (84 k-points) on 4 vCPUs.", "r²SCAN single point with band energies, 2 runs (52 atoms, 24 k-points): 22 s (bands at 5 k-points) and 57 s (bands at 70 k-points) on 4 vCPUs (Intel Xeon 6975P-C).", "r²SCAN+SOC single point with band energies (52 atoms, 24 k-points, with a search for the band edges over many further k-points): 43 s on 16 vCPUs (Intel Xeon).", "Together these used 29 vCPU-minutes.", "Of these, the runs added for a study of the band edges with spin–orbit coupling (methods run: r²SCAN, r²SCAN+SOC) used 20 vCPU-minutes.", "A calculation may also rest on runs that weren't added for it."]}}